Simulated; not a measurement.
{"formula": "NiTiO3", "space_group": "R-3", "property": "the optical frequencies, with the atoms that move in each", "method": {"name": "lattice dynamics at Γ, starting from the crystal as relaxed in r²SCAN+rVV10", "program": "our DFT code", "run_in": "r²SCAN+rVV10", "as_run": ["Our DFT code calculated the vibrations at Γ from displacements in r²SCAN+rVV10, for the relaxed crystal, in its magnetic order."], "in_general": "The harmonic frequencies at the zone centre of the primitive cell are calculated in the ground state's own method and magnetic order, for a metal or an insulator. They leave out the longitudinal shift, anharmonicity and the rest of the zone, so they can't show that a crystal is stable. Against 15 or more crystals' measurements, r²SCAN's and HSE06's highest frequency was typically 2 or 3% off, more if soft. Our DFT code gives the force constants, or VASP the forces on displaced atoms, from which our own scripts take them. The scripts impose the crystal's symmetry and the acoustic sum rule, and find the modes."}, "notes": ["Our DFT code calculated the vibrations at Γ from displacements in r²SCAN+rVV10, for the relaxed crystal, in its magnetic order."], "structure": {"cell": {"a": 5.014, "c": 13.667}, "sites": [["Ni", "6c", 0, 0, 0.1505], ["Ti", "6c", 0, 0, 0.3566], ["O", "18f", 0.0135, 0.6994, 0.2526]], "relaxed_in": "r²SCAN+rVV10", "starting_structure": "a measured one from the Crystallography Open Database"}, "values": {"lowest_optical_vibration_at_Γ_in_cm⁻¹": 198, "highest_vibration_at_Γ_without_the_longitudinal_shift_in_cm⁻¹": 700}, "notes_on_the_results": {"notes": ["Optical vibrations at Γ in cm⁻¹, each with the element that has the largest share of its kinetic energy: 198 (81% Ni), 237 (×2, 88% Ni), 240 (×2, 47% Ti), 243 (80% Ti), 287 (53% Ni), 295 (×2, 94% O), 314 (×2, 79% O), 342 (×2, 53% Ti), 368 (53% O), 396 (99% O), 432 (×2, 94% O), 464 (×2, 74% O), 479 (97% O), 494 (76% O), 552 (×2, 87% O), 620 (×2, 86% O), 679 (96% O), 700 (99% O). In a polar crystal these are the transverse frequencies.", "Each element's frequency in cm⁻¹, if one of its atoms moved in every primitive cell, all in step, with the other atoms held, as a root mean square over sites and directions: Ni 233, Ti 340 and O 465. The root mean square of all the frequencies at Γ, with the three acoustic ones as zero, is 405 cm⁻¹."]}, "run_times": {"this_calculation": ["Our DFT code, r²SCAN+rVV10 finite-difference Γ-point phonons with their ground state (20 atoms, 81 k-points, spin-polarised): 35 min on 16 vCPUs (Intel Xeon)."]}}